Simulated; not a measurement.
{"material": "amorphous Zn₃₁Sn₂₈In₂₄Si₁₇ oxide", "family": "amorphous oxide semiconductors", "design": {"base": "In", "second": "Sn", "second_percent": 28, "third": "Zn", "third_percent": 31, "fourth": "Si", "fourth_percent": 17}, "nominal_atomic_percent": {"In": 9.34, "O": 61.09, "Si": 6.61, "Sn": 10.89, "Zn": 12.06}, "method": "One cell of this glass, which learned potentials quenched from the melt and DFT then relaxed. One cell's values scatter about the glass's. Springs kept the hot anions from pairing. So fast a quench leaves more disorder than a real glass has, and the composition may really crystallise or unmix. VASP then calculated the cells in r²SCAN+rVV10 at one k-point, without spin. A cell counts as relaxed if no force is over 0.15 eV/Å. A learned potential proposes how the ions follow a strain or a field, and directions in which it slides are pinned. That can leave one cell's modulus a fifth too high. The moduli are Voigt's averages, an upper bound. Neighbours are counted within 1.32 times the cation's usual distance to its three nearest anions, and their means are over the cations. The mean bond length averages each kind of bond's median. The formation energy is from the elements' crystals and molecules, whose runs had their own cutoff and k-meshes, with no correction. The electrons' responses are plain r²SCAN's. ε∞ is from our DFT code, by perturbation theory on a 3×3×3 mesh, with the cells as VASP had relaxed them. The ions' part of κ is VASP's, with Born charges from a finite field at one k-point. The spectrum is VASP's, of independent electrons on a 3×3×3 mesh, with the empty bands raised by HSE06's shift. Tauc's line is fitted where α is 30,000 to 200,000 per cm, and no gap is given where it ends well below the cells' lowest transitions. The index is at 633 nm, from our DFT code's ε∞, with that spectrum's dispersion.", "check_against_measurements": {"summary": "Against measurements on dense films and bulk glasses of oxides and oxynitrides, this method's mean error, and its root-mean-square error in a change, were: density 1% low and 5% (45 cases); Young's modulus 18% low and 21% (29 cases); index 1% high and 3% (34 cases); dielectric constant κ 3% low and 37% (76 cases); Tauc gap 13% low and 23% (31 cases, and 1 with no value). Over amorphous materials of all sorts, they were 1% high and 2% for 50 bond lengths, and 1% high and 13% for 53 coordination numbers. No formation energy or thermal conductivity was compared. Those cases had ε∞ from VASP's finite field at one k-point, so the index and κ with our DFT code's ε∞ haven't been compared with measurements.", "properties": {"density": {"bar": "met", "least_change_taken_as_resolved": "12%"}, "Young's modulus": {"bar": "missed, with an error in a change of 21% (23% among films), against a bar of 11% and 64% for predicting no change", "least_change_taken_as_resolved": "26%"}, "refractive index": {"bar": "missed, with an error in a change of 4.1% among films, against a bar of 3.5% and 19% for predicting no change", "least_change_taken_as_resolved": "7%"}, "dielectric constant κ": {"bar": "missed, with an error in a change of 37% (45% among films), against a bar of 15% and 90% for predicting no change", "least_change_taken_as_resolved": "57%"}, "mean bond length": {"bar": "missed, with an error in a change of 2.7% among films, against a bar of 2% and 22% for predicting no change", "least_change_taken_as_resolved": "4%"}, "mean coordination number": {"bar": "missed, with an error in a change of 13% (15% among films), against a bar of 10% and 69% for predicting no change", "least_change_taken_as_resolved": "17%"}}}, "atoms_in_the_cell": {"In": 10, "O": 63, "Si": 7, "Sn": 11, "Zn": 12}, "density_g_per_cm3": 5.612, "youngs_modulus_gpa": 105.701, "mean_coordination": 4.925, "mean_bond_length_angstrom": 2.019, "formation_energy_ev_per_atom": -1.966, "static_dielectric_constant": 12.528, "refractive_index": 1.986, "bulk_modulus_gpa": 102.346, "shear_modulus_gpa": 39.801, "electronic_dielectric_constant": 3.786, "hse06_gap_between_levels_at_gamma_ev": 2.504, "failures": [], "structure_from_the_learned_potential": {"cubic_cell_side_angstrom": 10.967, "positions_angstrom": {"In": [[9.413, 5.108, 5.22], [1.409, 8.006, 8.724], [3.921, 3.281, 8.066], [6.785, 0.979, 8.672], [6.504, 3.928, 10.188], [8.235, 9.254, 2.209], [9.881, 3.869, 10.773], [5.144, 9.58, 4.018], [2.293, 8.678, 5.005], [2.727, 0.306, 1.874]], "O": [[7.786, 1.831, 1.931], [4.944, 7.02, 8.321], [5.07, 6.865, 3.057], [10.495, 1.502, 5.175], [8.177, 10.436, 8.743], [1.688, 7.805, 1.052], [0.793, 3.753, 9.816], [6.312, 1.878, 10.419], [6.569, 4.896, 3.071], [4.227, 8.238, 5.664], [8.468, 10.453, 6.084], [10.427, 5.8, 0.698], [8.962, 0.026, 3.375], [10.228, 8.041, 2.245], [8.446, 3.756, 9.246], [5.391, 10.121, 9.003], [10.228, 1.723, 10.883], [2.943, 9.34, 8.281], [4.485, 4.71, 4.69], [2.638, 4.708, 7.026], [10.915, 8.77, 9.92], [0.189, 6.55, 7.593], [8.151, 4.918, 6.88], [0.423, 4.564, 4.946], [1.764, 2.27, 6.11], [3.967, 4.145, 9.991], [0.251, 0.658, 8.499], [4.09, 1.822, 5.179], [2.277, 6.76, 4.04], [2.155, 2.189, 0.943], [5.359, 10.495, 5.988], [0.593, 10.775, 2.15], [6.725, 10.187, 1.111], [3.182, 9.168, 3.102], [9.466, 10.209, 0.622], [8.6, 3.267, 4.516], [1.72, 10.7, 10.741], [5.286, 1.659, 7.399], [3.092, 5.554, 1.121], [7.005, 8.803, 3.803], [4.378, 7.843, 0.421], [9.281, 5.521, 3.067], [2.394, 3.707, 3.552], [2.793, 1.554, 8.799], [4.768, 0.418, 2.996], [6.593, 1.577, 4.892], [8.089, 4.305, 0.779], [5.998, 5.809, 10.758], [8.213, 2.081, 7.218], [10.321, 3.665, 7.369], [2.521, 10.684, 5.869], [6.436, 6.307, 5.375], [4.31, 0.099, 0.456], [1.982, 1.191, 3.744], [9.5, 7.194, 5.464], [6.978, 8.546, 7.097], [10.322, 2.802, 2.427], [5.83, 4.148, 8.153], [8.078, 7.226, 1.393], [0.735, 8.663, 6.326], [5.018, 2.884, 1.775], [2.213, 6.319, 9.529], [9.506, 8.587, 7.654]], "Si": [[2.566, 1.189, 5.244], [10.444, 7.695, 6.683], [8.241, 9.554, 7.375], [9.53, 6.6, 1.84], [5.626, 5.717, 4.119], [8.704, 3.596, 7.661], [5.423, 1.135, 5.877]], "Sn": [[4.907, 8.876, 7.451], [1.23, 1.715, 10.188], [8.178, 3.705, 2.64], [8.53, 1.191, 5.048], [9.788, 0.926, 1.764], [5.913, 1.078, 1.372], [4.173, 6.214, 10.083], [0.372, 9.255, 0.868], [2.448, 5.036, 5.053], [0.621, 2.767, 3.984], [3.275, 7.314, 2.159]], "Zn": [[3.55, 10.848, 9.685], [1.323, 5.963, 0.297], [6.445, 6.271, 1.544], [3.432, 3.6, 0.828], [1.861, 10.907, 7.685], [9.937, 10.476, 9.585], [6.221, 5.738, 7.246], [0.009, 1.891, 7.017], [0.941, 4.761, 8.099], [5.424, 9.379, 10.948], [7.61, 7.86, 5.291], [4.291, 2.976, 3.513]]}}, "structure_relaxed_by_dft": {"cubic_cell_side_angstrom": 10.955, "positions_angstrom": {"In": [[9.393, 5.109, 5.204], [1.405, 8.006, 8.694], [3.89, 3.271, 8.042], [6.757, 0.966, 8.662], [6.464, 3.912, 10.166], [8.24, 9.247, 2.212], [9.848, 3.862, 10.746], [5.142, 9.57, 4.01], [2.291, 8.672, 4.988], [2.725, 0.299, 1.906]], "O": [[7.776, 1.828, 1.922], [4.937, 7.009, 8.289], [5.059, 6.868, 3.041], [10.502, 1.531, 5.16], [8.178, 10.449, 8.725], [1.678, 7.779, 1.035], [0.802, 3.764, 9.836], [6.304, 1.86, 10.415], [6.551, 4.89, 3.055], [4.223, 8.232, 5.647], [8.446, 10.445, 6.056], [10.409, 5.785, 0.684], [8.956, 0.038, 3.382], [10.229, 8.035, 2.245], [8.409, 3.691, 9.23], [5.407, 10.107, 9.0], [10.218, 1.731, 10.875], [2.959, 9.342, 8.281], [4.476, 4.716, 4.683], [2.63, 4.74, 7.01], [10.905, 8.744, 9.912], [0.085, 6.498, 7.666], [8.147, 4.913, 6.876], [0.418, 4.554, 4.945], [1.811, 2.252, 6.199], [3.964, 4.13, 9.975], [0.253, 0.659, 8.5], [4.083, 1.809, 5.168], [2.275, 6.762, 4.015], [2.146, 2.183, 0.976], [5.361, 10.481, 5.984], [0.59, 10.765, 2.165], [6.73, 10.178, 1.116], [3.171, 9.171, 3.08], [9.459, 10.197, 0.621], [8.582, 3.271, 4.498], [1.709, 10.684, 10.74], [5.271, 1.657, 7.39], [3.093, 5.544, 1.113], [7.0, 8.798, 3.788], [4.372, 7.834, 0.412], [9.268, 5.517, 3.057], [2.397, 3.712, 3.54], [2.805, 1.54, 8.831], [4.76, 0.429, 3.007], [6.587, 1.579, 4.875], [8.058, 4.311, 0.762], [5.996, 5.81, 10.718], [8.21, 2.068, 7.165], [10.314, 3.652, 7.38], [2.497, 10.655, 5.858], [6.451, 6.304, 5.352], [4.3, 0.081, 0.478], [1.96, 1.206, 3.764], [9.492, 7.192, 5.463], [6.98, 8.538, 7.094], [10.295, 2.821, 2.399], [5.798, 4.139, 8.123], [8.072, 7.229, 1.391], [0.808, 8.533, 6.385], [5.028, 2.884, 1.773], [2.213, 6.315, 9.488], [9.523, 8.624, 7.632]], "Si": [[2.555, 1.189, 5.261], [10.423, 7.651, 6.709], [8.236, 9.559, 7.363], [9.527, 6.597, 1.831], [5.619, 5.721, 4.106], [8.693, 3.578, 7.642], [5.421, 1.135, 5.865]], "Sn": [[4.907, 8.868, 7.439], [1.231, 1.715, 10.196], [8.152, 3.706, 2.621], [8.53, 1.211, 5.054], [9.769, 0.925, 1.758], [5.902, 1.071, 1.375], [4.167, 6.207, 10.048], [0.384, 9.25, 0.861], [2.438, 5.046, 5.038], [0.615, 2.785, 3.938], [3.262, 7.308, 2.141]], "Zn": [[3.556, 10.805, 9.696], [1.318, 5.916, 0.264], [6.429, 6.288, 1.517], [3.429, 3.594, 0.832], [1.882, 10.919, 7.696], [9.933, 10.452, 9.566], [6.223, 5.726, 7.217], [0.019, 1.889, 7.017], [0.94, 4.76, 8.1], [5.436, 9.359, 10.937], [7.618, 7.871, 5.28], [4.308, 2.978, 3.517]]}}, "run_times": ["r²SCAN response to a field in our DFT code, 4 runs (98 to 103 atoms): 28 to 36 s each on one H100."]}